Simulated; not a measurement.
{"material": "amorphous Mg₀.₈Hf₀.₂O₁.₂ on GaN", "family": "amorphous insulators on GaN and silicon carbide", "design": {"channel": "GaN", "host": "Mg", "guest": "Hf", "share": 0.2, "nitrogen": 0}, "what": "one cell of amorphous Mg₀.₈Hf₀.₂O₁.₂", "formula": "Hf11Mg44O66", "method": "Quenched from the melt with the learned potential PET-MAD, which also gave the vibrations, and relaxed with its cell in r²SCAN (our DFT code). The gap with vibrations is from one snapshot, so its difference from the gap at rest is noisy. A gap is at Γ. It passes over one filled level for every 20 anions, and up to as many empty ones that are spread over fewer than ten atoms. The optical permittivity is from r²SCAN in VASP.", "check_against_measurements": {"summary": "Barriers for holes were compared with 18 photoemission values from three groups, mostly of simple oxides on GaN. A change of insulator within one group's values was 0.63 eV off, against 1.03 eV for predicting no change, but among the metal oxides alone it was hardly better than predicting no change. Barriers for electrons failed the same check (1.6 eV off, no better than no change), and oxynitrides, the interface's own dipole and the other properties are unchecked.", "properties": {"barrier for holes": {"bar": "missed, with an error in a change of 0.63 eV, where 0.5 was allowed and predicting no change gives 1.03", "least_change_taken_as_resolved": "0.65 eV"}}, "failed": {"barrier for electrons": "an error in a change of 1.63 eV, against a bar of 0.50 and 1.60 for predicting no change"}}, "known_limit": "Against 12 measured cases on GaN and SiC, ten of this method's conduction edges were within about 0.8 eV, as often high as low. MgO's was about 3 eV too low, and that of an oxide of Al and Ti 1.5 eV too high. So a change in the barrier for electrons between insulators was no better than predicting none.", "caveats": ["By our own rule, a cell is partly crystallised if its cations' strongest Bragg peak is over half a perfect crystal's. Glassy ones have 0.15 to 0.4 of it, and some lie between.", "The hybrid's gaps of these glasses can miss those of real films by about 2 eV either way. Silica's is 9.9 eV against a measured 8.9 (Afanas'ev and Stesmans, 2000), and MgO's barriers on GaN are 2.3 eV for holes and 0.1 for electrons, against a measured 1.2 and 2.8 (Supardan and colleagues, 2019)."], "quench_ps": 14.1, "partly_crystallised": false, "density_g_cm3": 4.824, "optical_permittivity_zz": 3.213, "gap_ev": {"r2scan": 3.901, "hse06": 4.865, "dielectric_dependent_pbe0": 6.175, "dielectric_dependent_pbe0_with_vibrations": 5.982}, "cations": {"Hf": {"anions_around": 6.0, "median_bond_angstrom": 2.08}, "Mg": {"anions_around": 4.864, "median_bond_angstrom": 2.043}}, "largest_force_left_ev_angstrom": 0.01, "structure_from_learned_potential": {"lattice_angstrom": [[11.233, 0.0, 0.0], [0.0, 11.233, 0.0], [0.0, 0.0, 11.233]], "sites_fractional": [["O", 0.9238, 0.7167, 0.7283], ["Mg", 0.1648, 0.4562, 0.2534], ["O", 0.4273, 0.0305, 0.4697], ["O", 0.5012, 0.5607, 0.2224], ["Mg", 0.4037, 0.4269, 0.1346], ["O", 0.3942, 0.8462, 0.8145], ["Mg", 0.5446, 0.0322, 0.1847], ["O", 0.7703, 0.0911, 0.8542], ["Hf", 0.1578, 0.3679, 0.0063], ["O", 0.8797, 0.4775, 0.5292], ["O", 0.0112, 0.8041, 0.2154], ["O", 0.7496, 0.7017, 0.3719], ["Mg", 0.1379, 0.9308, 0.2486], ["O", 0.0178, 0.0591, 0.7477], ["Mg", 0.5793, 0.8487, 0.0321], ["O", 0.512, 0.8655, 0.2224], ["Mg", 0.6817, 0.8442, 0.2923], ["Hf", 0.0563, 0.6573, 0.8417], ["Hf", 0.1749, 0.1668, 0.7554], ["Hf", 0.5965, 0.0306, 0.5494], ["Mg", 0.3347, 0.7238, 0.7094], ["Mg", 0.0691, 0.2166, 0.3334], ["Mg", 0.2849, 0.2144, 0.2198], ["Mg", 0.2432, 0.4874, 0.7014], ["O", 0.9177, 0.1785, 0.2362], ["Mg", 0.681, 0.5549, 0.2898], ["Mg", 0.8353, 0.8502, 0.6459], ["O", 0.8178, 0.9485, 0.3381], ["Hf", 0.6027, 0.6997, 0.5124], ["O", 0.2692, 0.537, 0.5204], ["O", 0.2374, 0.0281, 0.8866], ["Mg", 0.8897, 0.2015, 0.928], ["O", 0.6144, 0.3777, 0.1239], ["O", 0.2463, 0.6284, 0.8273], ["Mg", 0.2395, 0.0327, 0.4626], ["O", 0.0687, 0.04, 0.3756], ["Mg", 0.9856, 0.3431, 0.5457], ["Mg", 0.5601, 0.5333, 0.7353], ["O", 0.4111, 0.3546, 0.4843], ["O", 0.6504, 0.4019, 0.6632], ["O", 0.2468, 0.1912, 0.3907], ["O", 0.0764, 0.3809, 0.3978], ["Mg", 0.0245, 0.3868, 0.7853], ["Mg", 0.1324, 0.6751, 0.1658], ["O", 0.4954, 0.6772, 0.6659], ["O", 0.0146, 0.5406, 0.1961], ["O", 0.2219, 0.0339, 0.6382], ["O", 0.9069, 0.1944, 0.5279], ["O", 0.5082, 0.0346, 0.0088], ["O", 0.6837, 0.5392, 0.8724], ["O", 0.8775, 0.2986, 0.7779], ["Mg", 0.4029, 0.7156, 0.1888], ["Mg", 0.9461, 0.5021, 0.3603], ["O", 0.1294, 0.2989, 0.6388], ["O", 0.7836, 0.4123, 0.3221], ["O", 0.5998, 0.8731, 0.4544], ["O", 0.0999, 0.8341, 0.8489], ["Mg", 0.9252, 0.7842, 0.3754], ["O", 0.4174, 0.4331, 0.7237], ["Mg", 0.3663, 0.0037, 0.741], ["Mg", 0.7818, 0.6888, 0.8362], ["Mg", 0.8331, 0.0272, 0.1818], ["Mg", 0.0591, 0.9949, 0.9075], ["O", 0.4519, 0.4747, 0.9662], ["Mg", 0.3379, 0.6157, 0.9746], ["Mg", 0.4375, 0.1991, 0.4005], ["Hf", 0.4095, 0.5135, 0.3917], ["O", 0.3441, 0.266, 0.0333], ["O", 0.431, 0.7028, 0.43], ["O", 0.5769, 0.2629, 0.8901], ["O", 0.5019, 0.6938, 0.0271], ["O", 0.369, 0.1833, 0.7568], ["O", 0.0325, 0.6579, 0.4377], ["O", 0.206, 0.7754, 0.6111], ["Mg", 0.2327, 0.3415, 0.4813], ["O", 0.5925, 0.5273, 0.4491], ["Mg", 0.724, 0.4081, 0.5043], ["Mg", 0.0998, 0.9037, 0.6691], ["Mg", 0.7934, 0.9512, 0.9539], ["Mg", 0.9628, 0.6098, 0.5938], ["O", 0.2564, 0.6211, 0.2907], ["O", 0.2017, 0.0579, 0.144], ["O", 0.7038, 0.7429, 0.6543], ["Hf", 0.913, 0.0332, 0.459], ["Mg", 0.5631, 0.8203, 0.7607], ["O", 0.9185, 0.6784, 0.9647], ["Hf", 0.4071, 0.3258, 0.8635], ["O", 0.0715, 0.211, 0.9322], ["O", 0.7747, 0.0095, 0.5971], ["Hf", 0.6064, 0.5468, 0.0384], ["O", 0.9357, 0.0307, 0.0287], ["O", 0.8531, 0.3398, 0.0399], ["O", 0.6892, 0.1376, 0.1582], ["Hf", 0.7776, 0.2931, 0.1898], ["Mg", 0.5481, 0.2235, 0.0732], ["O", 0.4533, 0.1679, 0.2258], ["Mg", 0.7203, 0.3636, 0.8155], ["O", 0.6855, 0.8317, 0.8855], ["O", 0.263, 0.7544, 0.0704], ["Mg", 0.428, 0.8764, 0.3852], ["O", 0.3268, 0.3912, 0.2821], ["O", 0.2491, 0.8673, 0.371], ["Mg", 0.5086, 0.3163, 0.6153], ["O", 0.9676, 0.8805, 0.5371], ["Mg", 0.0511, 0.1443, 0.1056], ["Mg", 0.8673, 0.7472, 0.1178], ["Mg", 0.5974, 0.0904, 0.8577], ["O", 0.5964, 0.2005, 0.5088], ["Mg", 0.2593, 0.848, 0.9225], ["O", 0.7552, 0.5987, 0.1275], ["Mg", 0.859, 0.1375, 0.6986], ["Hf", 0.2074, 0.7011, 0.4508], ["O", 0.2221, 0.3548, 0.8368], ["O", 0.1281, 0.2916, 0.1683], ["O", 0.2457, 0.5022, 0.0794], ["Mg", 0.9103, 0.5133, 0.0555], ["O", 0.5444, 0.0005, 0.7142], ["O", 0.0378, 0.4807, 0.9348], ["O", 0.0682, 0.5328, 0.7052], ["O", 0.7434, 0.8803, 0.1178], ["Mg", 0.3292, 0.0807, 0.0238]]}, "structure_after_r2scan": {"lattice_angstrom": [[11.048, -0.017, 0.138], [-0.017, 11.252, 0.051], [0.138, 0.051, 11.325]], "sites_fractional": [["O", 0.9272, 0.7253, 0.7306], ["Mg", 0.1632, 0.4574, 0.2546], ["O", 0.4284, 0.0324, 0.464], ["O", 0.5024, 0.56, 0.2226], ["Mg", 0.4066, 0.4229, 0.1377], ["O", 0.3965, 0.8462, 0.8108], ["Mg", 0.5392, 0.0304, 0.1837], ["O", 0.7732, 0.0883, 0.853], ["Hf", 0.1577, 0.3666, 0.0106], ["O", 0.8708, 0.4789, 0.5312], ["O", 0.0099, 0.8049, 0.2168], ["O", 0.7505, 0.7002, 0.3644], ["Mg", 0.1386, 0.9296, 0.2487], ["O", 0.0212, 0.061, 0.7515], ["Mg", 0.5788, 0.848, 0.0292], ["O", 0.5087, 0.8635, 0.2229], ["Mg", 0.6788, 0.8427, 0.2891], ["Hf", 0.0583, 0.6605, 0.8415], ["Hf", 0.1787, 0.1687, 0.7512], ["Hf", 0.5976, 0.0331, 0.5424], ["Mg", 0.3354, 0.7237, 0.7097], ["Mg", 0.0601, 0.2211, 0.3436], ["Mg", 0.2794, 0.2121, 0.2221], ["Mg", 0.2423, 0.4855, 0.6989], ["O", 0.9116, 0.1748, 0.2432], ["Mg", 0.6802, 0.5527, 0.2877], ["Mg", 0.8361, 0.8562, 0.6491], ["O", 0.8126, 0.9482, 0.3374], ["Hf", 0.6048, 0.699, 0.509], ["O", 0.2656, 0.5359, 0.5197], ["O", 0.2449, 0.0332, 0.8834], ["Mg", 0.8901, 0.199, 0.9281], ["O", 0.611, 0.3753, 0.1225], ["O", 0.2467, 0.6263, 0.8284], ["Mg", 0.2377, 0.0334, 0.461], ["O", 0.0698, 0.0394, 0.3708], ["Mg", 0.9836, 0.3502, 0.5548], ["Mg", 0.5645, 0.5315, 0.7298], ["O", 0.4117, 0.3541, 0.4857], ["O", 0.6474, 0.3919, 0.6633], ["O", 0.2435, 0.1931, 0.3929], ["O", 0.0733, 0.3859, 0.4012], ["Mg", 0.029, 0.3871, 0.7935], ["Mg", 0.1316, 0.6761, 0.1683], ["O", 0.4981, 0.6767, 0.6645], ["O", 0.0114, 0.5432, 0.1998], ["O", 0.2258, 0.0353, 0.6368], ["O", 0.9204, 0.1955, 0.5226], ["O", 0.5075, 0.0306, 0.0075], ["O", 0.6875, 0.538, 0.8693], ["O", 0.8821, 0.2977, 0.7765], ["Mg", 0.4014, 0.7133, 0.1884], ["Mg", 0.9414, 0.5047, 0.3646], ["O", 0.1343, 0.3043, 0.6405], ["O", 0.7806, 0.4083, 0.3213], ["O", 0.5993, 0.8726, 0.454], ["O", 0.1032, 0.8378, 0.8522], ["Mg", 0.922, 0.7848, 0.3758], ["O", 0.4165, 0.437, 0.725], ["Mg", 0.3692, 0.0053, 0.7398], ["Mg", 0.7845, 0.6896, 0.8397], ["Mg", 0.8298, 0.0246, 0.181], ["Mg", 0.0647, 0.0006, 0.9112], ["O", 0.4528, 0.4733, 0.9654], ["Mg", 0.3376, 0.614, 0.9748], ["Mg", 0.4363, 0.2023, 0.3969], ["Hf", 0.4101, 0.5131, 0.3933], ["O", 0.3425, 0.2658, 0.0318], ["O", 0.4299, 0.7018, 0.4328], ["O", 0.5785, 0.2601, 0.8907], ["O", 0.5041, 0.6919, 0.0273], ["O", 0.3779, 0.1902, 0.7453], ["O", 0.0276, 0.6598, 0.442], ["O", 0.2048, 0.7731, 0.6133], ["Mg", 0.2307, 0.3437, 0.4794], ["O", 0.5927, 0.5264, 0.4493], ["Mg", 0.7173, 0.3982, 0.5014], ["Mg", 0.1005, 0.9044, 0.671], ["Mg", 0.797, 0.9492, 0.9531], ["Mg", 0.9535, 0.611, 0.5982], ["O", 0.2552, 0.6242, 0.2916], ["O", 0.2003, 0.0567, 0.1421], ["O", 0.7095, 0.7416, 0.6461], ["Hf", 0.911, 0.0343, 0.4538], ["Mg", 0.5672, 0.8203, 0.7556], ["O", 0.9198, 0.6806, 0.9663], ["Hf", 0.4084, 0.3284, 0.8629], ["O", 0.0727, 0.2098, 0.9364], ["O", 0.7757, 0.0145, 0.596], ["Hf", 0.6079, 0.545, 0.0366], ["O", 0.9344, 0.0318, 0.0307], ["O", 0.8578, 0.3361, 0.0444], ["O", 0.6871, 0.1345, 0.1557], ["Hf", 0.7745, 0.2896, 0.1913], ["Mg", 0.5483, 0.2213, 0.0694], ["O", 0.4501, 0.1684, 0.2228], ["Mg", 0.721, 0.3613, 0.812], ["O", 0.6879, 0.8332, 0.8807], ["O", 0.2634, 0.7541, 0.0693], ["Mg", 0.4273, 0.8746, 0.3867], ["O", 0.3259, 0.3915, 0.2863], ["O", 0.2473, 0.8669, 0.3731], ["Mg", 0.4998, 0.3077, 0.6195], ["O", 0.969, 0.8859, 0.5357], ["Mg", 0.0472, 0.1448, 0.1118], ["Mg", 0.8679, 0.7449, 0.1209], ["Mg", 0.5987, 0.0881, 0.854], ["O", 0.6014, 0.2032, 0.5007], ["Mg", 0.2633, 0.8505, 0.9238], ["O", 0.7556, 0.5953, 0.1258], ["Mg", 0.8645, 0.1375, 0.6973], ["Hf", 0.2053, 0.701, 0.4532], ["O", 0.2222, 0.3546, 0.8394], ["O", 0.1239, 0.2916, 0.173], ["O", 0.2467, 0.4995, 0.0838], ["Mg", 0.9113, 0.5131, 0.0593], ["O", 0.5477, 0.0021, 0.7079], ["O", 0.0406, 0.4826, 0.9387], ["O", 0.0628, 0.5332, 0.707], ["O", 0.7426, 0.8772, 0.1153], ["Mg", 0.3288, 0.0834, 0.023]]}, "run_times": ["r²SCAN and HSE06 on the channel's crystal in our DFT code (4 atoms): 11 s on 16 vCPUs (Intel Xeon).", "melt, quench and vibrations of the glass with PET-MAD, 6 runs (121 atoms): 2,111 to 2,794 s each on 4 vCPUs (AMD EPYC).", "r²SCAN relaxation of the glass in our DFT code, 6 runs (121 atoms): 128 to 686 s each on 16 vCPUs (AMD EPYC, Intel Xeon).", "levels of the glass in our DFT code, once with HSE06 and twice with dielectric-dependent PBE0, 6 runs (121 atoms): 360 to 688 s each on 16 vCPUs (AMD EPYC, Intel Xeon).", "melt and quench of the insulator on the channel with PET-MAD, 10 runs (309 atoms): 792 to 7,498 s each on 16 vCPUs (AMD EPYC, Intel Xeon).", "r²SCAN relaxation of the stack in our DFT code, 10 runs (399 atoms): 351 to 1,493 s each on 16 vCPUs (AMD EPYC, Intel Xeon)."]}